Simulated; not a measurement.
{"formula": "Cs2TiOF4", "space_group": "Cmcm", "property": "electric field gradients and quadrupole couplings", "method": {"name": "r²SCAN", "program": "dft", "known_error": "In our tests on 74 crystals, 83 quadrupole couplings of various elements lay typically 10% from the measured ones, and within 25% four times in five, though small ones can be far off."}, "notes": ["The gradients are for atoms at rest. Vzz is the tensor's principal value of largest size. A coupling is the size of eQVzz/h, for the isotope's tabulated quadrupole moment Q (Stone, IAEA, INDC(NDS)-0833, 2021). A site's number counts its element's sites in the structure's order.", "The remaining notes are on the crystal's structure and ground state.", "In a wide-gap oxide of Ti, V, Nb, Ta, Mo or W, the gap in r²SCAN is typically 0 to 15% below the measured edge of absorption, by our tests."], "structure": {"cell": {"a": 6.348, "b": 15.018, "c": 7.025}, "sites": [["Cs", "4c", 0, 0.0482, 0.25], ["Cs", "4c", 0, 0.7377, 0.25], ["Ti", "4c", 0, 0.3648, 0.25], ["O", "4c", 0, 0.2537, 0.25], ["F", "16h", 0.2084, 0.3944, 0.0648]], "relaxed_in": "r²SCAN", "starting_structure": "a calculated one from the Open Quantum Materials Database"}, "values": {"sites": {"Cs1": {"Vzz_1e21_V_per_m2": -1.8, "asymmetry": 0.01, "isotope": "133Cs", "quadrupole_coupling_size_MHz": 0.149, "highest_NQR_line_MHz": 0.032}, "Cs2": {"Vzz_1e21_V_per_m2": -3.98, "asymmetry": 0.59, "isotope": "133Cs", "quadrupole_coupling_size_MHz": 0.33, "highest_NQR_line_MHz": 0.068}, "Ti": {"Vzz_1e21_V_per_m2": 1.6, "asymmetry": 0.33, "Vzz_axis": "along b (towards a neighbouring O)", "isotope": "49Ti", "quadrupole_coupling_size_MHz": 9.56, "highest_NQR_line_MHz": 2.03}, "O": {"Vzz_1e21_V_per_m2": -0.9, "asymmetry": 0.43, "isotope": "17O", "quadrupole_coupling_size_MHz": 0.557, "highest_NQR_line_MHz": 0.162}, "F": {"Vzz_1e21_V_per_m2": 4.54, "asymmetry": 0.17}}}, "ground_state": {"method": "r²SCAN", "program": "dft", "energy_above_hull_meV_per_atom": 18, "magnetic_order": "none"}, "run_times": {"this_property": ["r²SCAN single point with electric field gradients (16 atoms, 120 k-points): 24 s on 4 vCPUs (Intel Xeon)."]}}